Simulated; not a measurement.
{"formula": "CsAuSiH6", "space_group": "P1", "property": "refractive index and optical absorption", "method": {"name": "r²SCAN by independent particles, moved to HSE06's gap, without excitons, local fields, phonons or spin–orbit coupling", "program": "dft", "known_error": "In our tests on 54 crystals with direct gaps over 1.2 eV, it missed the refractive index measured below the gap by 3% on average, while Abbe numbers were about a quarter too high, and absorption near the edge was often only half the measured."}, "notes": ["If p, d or f levels of Au form a band edge, spin–orbit coupling mixes them, which can brighten a weak or forbidden transition, though not one that parity forbids, and can shrink the spread between polarisations.", "Coordinates of k are in the reciprocal axes of the conventional cell.", "The remaining notes are on the crystal's structure and ground state.", "The gap in r²SCAN is typically 20 to 30% too narrow, by our tests.", "With spin–orbit coupling a gap in r²SCAN is usually too narrow, so it needn't be nearer the real one than the gap without."], "caution": "Some of these results are doubtful; see the notes after them.", "structure": {"cell": {"a": 4.723, "b": 5.08, "c": 6.897, "alpha": 100.78, "beta": 108.44, "gamma": 89.2}, "sites": [["Cs", "1a", 0, 0, 0], ["Au", "1a", 0.6486, 0.6782, 0.2813], ["Si", "1a", 0.2393, 0.4104, 0.6235], ["H", "1a", 0.1376, 0.3662, 0.3942], ["H", "1a", 0.4151, 0.6693, 0.7084], ["H", "1a", 0.4267, 0.1883, 0.6943], ["H", "1a", 0.4655, 0.4562, 0.0735], ["H", "1a", 0.8305, 0.9056, 0.4839], ["H", "1a", 0.9806, 0.4213, 0.7025]], "relaxed_in": "r²SCAN", "starting_structure": "a calculated one from the Alexandria database"}, "values": {"refractive_index_at_long_wavelengths": 1.79, "electronic_permittivity": 3.21, "refractive_index_at_589_nm": 1.84, "refractive_index_at_589_nm_by_polarisation": {"at 29° from a": 1.81, "at 6° from b": 1.83, "at 47° from c": 1.88}, "birefringence_at_long_wavelengths": 0.063, "birefringence_at_589_nm": 0.067, "abbe_number": 23, "onset_of_direct_absorption_at_1_per_μm_eV": 4.91, "onset_above_band_gap_eV": 0.07, "onset_of_direct_absorption_at_10_per_μm_eV": 5.11, "direct_absorption_at_589_nm_per_μm": 0, "efficiency_of_an_ideal_solar_cell_0.5_μm_thick_by_direct_absorption_percent": 0.0}, "ground_state": {"method": "r²SCAN", "program": "dft", "energy_above_hull_meV_per_atom": 44, "magnetic_order": "none"}, "notes_on_the_results": {"notes": ["Every transition is moved up by 0.57 eV, which makes the least direct gap 4.91 eV, as in HSE06. The band gap in HSE06 is 4.84 eV, and without phonons nothing is absorbed between the two.", "The transition across r²SCAN's least direct gap, at a point near k = (0.43, 0.03, −0.11), is weak: its Kane energy 2|p|²/m is 0.85 eV, as a mean over polarisations. The first transition at that point whose mean Kane energy is 1 eV or more lies 0.16 eV higher.", "Some polarisation reaches 1 per μm at 4.91 eV, and at 5.06 eV all of them do, a spread of 0.16 eV. The first polarisation lies at 17° from a and the last at 49° from c, 84° apart.", "Up to 12 eV, the mean ε₂, smoothed by 0.1 eV, has peaks of 4.2 at 5.4 eV, 4.4 at 6.3 eV, 3.5 at 8.7 eV and 3.1 at 9.8 eV.", "Spin–orbit coupling, which is left out, narrows the least direct gap by 0.14 eV, and may move the onsets by as much.", "The onsets share the error of HSE06's gap. In our tests on crystals other than halides to which it gave 4 to 6 eV, HSE06 missed 14 measured band gaps by 0.4 eV on average, nearly always too narrow, and 28 edges of absorption by as much, either way."]}, "run_times": {"this_property": ["HSE06 single point with band energies (9 atoms, 40 k-points, bands at 7 k-points): 7 s on 16 vCPUs (Intel Xeon).", "r²SCAN single point with independent-particle optics (9 atoms, 120 k-points, 60-point k-mesh for the optics, 51 bands, k·p interpolation between the k-points): 31 s on 4 vCPUs (Intel Xeon).", "r²SCAN single point with independent-particle optics (9 atoms, 120 k-points, 1 k-point for the optics, 18 empty bands): 13 s on 4 vCPUs (Intel Xeon).", "Together these used 4.8 vCPU-minutes."]}}